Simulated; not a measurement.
{"formula": "BiPt3O6", "space_group": "Cmmm", "property": "relaxed structure and formation energy", "method": {"name": "r²SCAN", "program": "dft", "known_error": "On oxides and halides in our tests, it missed measured formation enthalpies by 0.07 eV per atom and volumes by 1% on average. Its competing phases and elements may have used any of our builds. Put on one zero, their energies agreed within 0.13 meV per atom in nine of ten, but about one magnetic run in fifty ended in another state."}, "notes": ["A learned potential took the relaxation's first steps, and DFT finished it. No distortion of lower symmetry was looked for, except any that an order of spins or orbitals brings, so the crystal may be unstable against one.", "The values with spin–orbit coupling rest on a further run, with no atom moved. All the others leave it out. In our tests on four compounds of Pb, formation energies lay 0.12 eV per atom below measured enthalpies on average without the coupling, and 0.03 below with it.", "The hull is built from a list of measured and predicted phases of these elements, in the same method. Most of those were relaxed by a learned potential and then loosely by DFT, which in a few left the potential's cell as it was.", "In our tests the cohesive energies of 22 transition metals missed by 0.4 eV per atom on average, and a compound carries its elements' errors in proportion.", "Without spin–orbit coupling, which lowers free atoms of Tl, Pb, Bi and Po, the cohesive energy is too high.", "The states at the Fermi level are averaged over about 0.1 eV.", "A label such as Pt1 counts that element's sites, in the structure's order.", "The formation energy is relative to rhombohedral Bi, fcc Pt and O₂ molecules.", "Our list of phases has no other structure of this formula, so none was compared."], "structure": {"cell": {"a": 7.193, "b": 10.241, "c": 3.446}, "sites": [["Bi", "2a", 0, 0, 0], ["Pt", "2b", 0.5, 0, 0], ["Pt", "4f", 0.25, 0.25, 0.5], ["O", "4j", 0, 0.1622, 0.5], ["O", "8p", 0.2033, 0.3671, 0]], "relaxed_in": "r²SCAN", "before_relaxation": {"source": "a calculated one from the Alexandria database", "space_group": "Cmmm", "cell": {"a": 7.254, "b": 10.331, "c": 3.504}, "sites": [["Bi", "2a", 0, 0, 0], ["Pt", "2b", 0.5, 0, 0], ["Pt", "4f", 0.25, 0.25, 0.5], ["O", "4j", 0, 0.1602, 0.5], ["O", "8p", 0.2038, 0.3676, 0]]}}, "values": {"formation_energy_eV_per_atom": -0.706, "energy_above_hull_meV_per_atom": 93, "cohesive_energy_eV_per_atom": 4.34, "band_gap_eV": 0.0, "states_at_fermi_level_per_eV_per_atom": 0.25, "unenhanced_sommerfeld_coefficient_mJ_per_K2_per_mol_of_atoms": 0.58, "density_g_per_cm3": 11.65, "volume_Å3_per_atom": 12.69, "magnetic_order": "none", "formation_energy_with_spin_orbit_eV_per_atom": -0.672, "band_gap_with_spin_orbit_eV": 0.0, "states_at_fermi_level_with_spin_orbit_per_eV_per_atom": 0.27, "dimensions_of_bonding": 3, "is_polar": false, "nearest_neighbours_Å": {"Pt–O": 2.0, "Bi–O": 2.39}, "neighbours": {"Bi": "8 O (4 at 2.39 and 4 at 2.53 Å) [distorted BiO₈ cube]", "Pt1": "4 O at 2.00 Å [PtO₄ square, angles 86 to 94°]", "Pt2": "6 O (2 at 2.01 and 4 at 2.13 Å) [PtO₆ octahedron, angles 72 to 108°]", "O1": "2 Pt at 2.01 Å (127° apart) and 2 Bi at 2.39 Å", "O2": "3 Pt (1 at 2.00 and 2 at 2.13 Å) and 1 Bi at 2.53 Å"}, "shortest_distances_of_other_pairs_Å": {"Bi–Bi": 3.45, "Pt–Pt": 3.45, "Bi–Pt": 3.57}, "lowest_mixture_of_other_formulas": [{"formula": "Pt3O4", "space_group": "Pm-3n", "share_of_atoms": 0.389, "formation_energy_eV_per_atom": -0.575, "structure_is_from": "the Materials Project"}, {"formula": "Bi3Pt3O11", "space_group": "Pn-3", "share_of_atoms": 0.378, "formation_energy_eV_per_atom": -0.992, "structure_is_from": "the Materials Project"}, {"formula": "BiPt2O4", "space_group": "I4_1/a", "share_of_atoms": 0.233, "formation_energy_eV_per_atom": -0.863, "structure_is_from": "our own calculations"}], "energy_above_that_mixture_meV_per_atom": 93}, "notes_on_the_results": {"notes": ["Through its 8 O, Bi shares edges with 2 Bi and 10 Pt. Through its 4 O, Pt1 shares edges with 2 Bi, and corners with 8 Pt (Pt–O–Pt 120°). Through its 6 O, Pt2 shares edges with 4 Bi and 2 Pt, and corners with 6 Pt (Pt–O–Pt 120 to 127°).", "No lower state came from starting with parallel or opposed spins."]}, "run_times": {"relaxation_and_ground_state": ["The learned potential PET-MAD, first guess at the structure, which DFT may not use (10 atoms): 15 s on 4 vCPUs (AMD EPYC).", "r²SCAN single point, 15 runs: from 6 s (10 atoms, 144 k-points, light settings) to 59 s (20 atoms, 72 k-points, spin-polarised, light settings) on 4 vCPUs (AMD EPYC), summing to 4.3 min.", "r²SCAN single point (20 atoms, 72 k-points, spin-polarised, light settings): 7 s on 16 vCPUs (AMD EPYC).", "r²SCAN relaxation, 2 runs (10 atoms): 10 s (300 k-points, 7 steps) and 11 s (686 k-points, 4 steps) on 16 vCPUs (AMD EPYC).", "r²SCAN single point with band energies (10 atoms, 336 k-points, bands at 297 k-points): 11 s on 16 vCPUs (AMD EPYC).", "r²SCAN single point with density of states (10 atoms, 150 k-points, 1,200-point k-mesh for the density of states): 10 s on 16 vCPUs (AMD EPYC).", "r²SCAN+SOC single point with density of states (10 atoms, 150 k-points, 1,200-point k-mesh for the density of states): 16 s on 16 vCPUs (AMD EPYC).", "Together these used 36 vCPU-minutes."]}}